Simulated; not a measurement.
{"material": "R-3c Ga₂O₃(0001) on Fm-3m Au(111)", "what": "A dielectric film's permittivity, and the inverse capacitance of its ideal interface, calculated in r²SCAN+rVV10", "check_against_measurements": "The interface capacitance from this method failed its check against measurements, so it is only an ideal, abrupt interface's and shouldn't be taken for a real device's. On six measured capacitors it did worse than guessing, being about 60 m²/F too low for two of amorphous Al₂O₃, for which sapphire stood in, and from 7 too low to 9 too high for the others. The permittivities were far better than guessing, but also missed the bars that were set beforehand: the static one through a few crystals with soft modes, and the electronic one narrowly.", "cell": {"method": "Both lattices are from r²SCAN+rVV10 in VASP, and the electrode is strained to fit the film. This is the pair's smallest fit, whose faces needn't be those that would grow. The learned potential PET-MAD, with D3's dispersion, relaxed 32 placings and chose the endings and how the two lie. r²SCAN+rVV10 in our DFT code then relaxed the stack to 0.01 eV/Å, within any symmetry that it nearly had, and with the electrode's last 3 Å held where that potential left it. The DFT runs have no spin. It wasn't searched for unstable modes, and nothing tests whether the two would react.", "film": {"bulk_lattice_lengths_A": [4.985, 4.985, 13.421], "atoms": 50, "thickness_between_outer_atoms_A": 20.6, "plane_at_the_interface_before_relaxing": "1 Ga"}, "electrode": {"bulk_lattice_lengths_A": [4.112, 4.112, 4.112], "atoms": 15, "thickness_between_outer_atoms_A": 9.6, "plane_at_the_interface_before_relaxing": "3 Au", "strain_in_the_plane": "−1.0% and −1.0%"}, "shortest_distance_across": "2.71 Å, from the electrode's Au to the film's O"}, "definitions": "The permittivity is along the film's normal. For a film of thickness t, 1/C per area is t/(ε ε₀) plus this one interface's inverse capacitance, and a capacitor's other interface adds its own. t counts from where the film would begin if all its atoms had the density of its middle, and each Å by which that plane is moved into the film adds 11.29/ε m²/F. A negative value only means that the film acts thinner than t. The added oxide thickness is the same quantity in Å of SiO₂. The electrode's imperfect screening is included. A small part of that, the Fermi level's rise within its bands, was worked out from its levels outside the program. Here t counts from 1.59 Å above the electrode's highest atom. Our DFT code's own output counts t from the input's dielectric_boundary, midway between the two sides, and lacks that small part, so it prints another value.", "with_relaxed_ions": {"method": "r²SCAN+rVV10, on 6×6 k-points with 0.15 eV of Gaussian smearing. A charged sheet over the film draws in 3×10¹² electrons per cm², and the values come from a straight line through the potential's change in the film. The ions relax in its field, at 0 K, with the film free along its normal and in shear but clamped in its plane. Constant forces cancel those that the first relaxation left.", "program": "Our DFT code (PAW, 500 eV)", "known_error": "The permittivity was a median of 4% from measurements at room temperature, on 39 crystals, but four of the five measured above 30 came out 18 to 110% too high. The inverse capacitance failed its check, and in trials on about 40 stacks a thicker film, a tighter relaxation or an electrode's finer k-mesh moved it by up to 0.8 m²/F, but for one that then fell into another structure.", "warnings": ["Some of these results are doubtful; see the notes after them."], "errors_from_the_lines_bend_and_any_leak_alone": {"permittivity": 0.5, "inverse_capacitance_m2_per_F": 0.2}, "static_permittivity": 17.8, "inverse_interface_capacitance_m2_per_F": -1.3, "added_oxide_thickness_A": -0.4, "notes_on_the_results": {"warnings": ["The gate stack's results may be inaccurate because the permittivity varies by 2.6% near the middle of the film. Use a thicker film of one material."]}}, "with_frozen_ions": {"method": "r²SCAN+rVV10, on 6×6 k-points with 0.15 eV of Gaussian smearing. A charged sheet over the film draws in 3×10¹² electrons per cm², and the values come from a straight line through the potential's change in the film. The ions are frozen.", "program": "Our DFT code (PAW, 500 eV)", "known_error": "The permittivity was 5% too high on average, against 36 measured crystals. This inverse capacitance wasn't compared with measurements. A k-mesh twice as fine moved it by up to 0.3 m²/F on ten electrodes. VASP repeated it within 0.5 on five of the six stacks that had a value in both codes.", "errors_from_the_lines_bend_and_any_leak_alone": {"permittivity": 0.02, "inverse_capacitance_m2_per_F": 0.2}, "electronic_permittivity": 3.95, "inverse_interface_capacitance_m2_per_F": -1.9, "added_oxide_thickness_A": -0.7}, "bulk_crystal": {"method": "The dielectric response of the film's bulk crystal in r²SCAN+rVV10, along the film's normal, at 0 K and in a fixed cell", "program": "our DFT code", "known_error": "Against measurements, the electronic value was 5% too high on average (41 crystals). The static one was a median of 5% off (43), but up to 60% too high where a mode is soft, and over three times too high in rutile.", "pressure_at_this_lattice_GPa": -1.2, "static_permittivity": 17.9, "electronic_permittivity": 3.95}, "structure": {"about": "As relaxed above. The first 50 atoms are the film's.", "cell_in_the_plane_A": [[4.985, 0.0], [-2.493, 4.318]], "symbols": "Ga O O O Ga Ga O O O Ga Ga O O O Ga Ga O O O Ga Ga O O O Ga Ga O O O Ga Ga O O O Ga Ga O O O Ga Ga O O O Ga Ga O O O Ga Au Au Au Au Au Au Au Au Au Au Au Au Au Au Au", "positions_A": "2.51 4.33 38.51; 1.78 0.08 38.42; 4.06 1.51 38.42; 1.68 2.77 38.42; 0.02 2.89 37.54; 2.51 1.45 37.18; 0.79 4.23 36.18; -1.53 2.89 36.18; 0.79 1.56 36.18; 5.00 0.01 35.31; 0.02 2.89 34.77; 1.74 3.02 33.93; -0.96 4.32 33.93; 4.25 1.33 33.93; 2.51 1.45 33.13; 2.51 4.33 32.51; 3.26 2.76 31.70; 1.00 1.45 31.70; 3.26 0.14 31.70; 0.02 2.89 30.89; 2.51 1.45 30.29; -0.74 1.58 29.47; 1.53 2.89 29.47; -0.74 4.20 29.47; 2.51 4.33 28.66; 0.02 2.89 28.06; 0.77 1.32 27.24; 1.00 4.33 27.24; 3.27 3.02 27.24; 2.51 1.45 26.43; 2.51 4.33 25.83; 1.75 0.14 25.01; 4.02 1.45 25.01; 1.75 2.76 25.01; 0.02 2.89 24.20; 2.51 1.45 23.59; 0.78 4.20 22.79; -1.50 2.90 22.79; 0.77 1.58 22.79; 0.02 0.01 21.97; 0.02 2.89 21.38; 1.75 2.99 20.55; 1.55 0.03 20.55; 4.22 1.34 20.55; 2.51 1.45 19.57; 0.02 0.01 19.22; 3.24 2.83 18.32; 0.94 1.40 18.32; 3.34 0.13 18.32; 0.02 2.89 17.88; 1.68 0.01 6.00; 3.34 0.01 8.47; 0.02 2.89 10.86; 1.68 0.02 13.22; 3.34 0.02 15.61; -0.81 1.45 6.00; 0.85 1.45 8.47; 0.02 0.01 10.85; -0.82 1.45 13.22; 0.85 1.45 15.61; 1.68 2.89 6.00; -1.65 2.89 8.47; 2.51 1.45 10.85; 1.68 2.89 13.22; -1.65 2.89 15.61"}, "run_times": ["structure search with the learned potential PET-MAD and D3 (65 atoms): 161 s on 16 vCPUs (AMD EPYC).", "r²SCAN+rVV10 relaxation of the stack in our DFT code (65 atoms): 104 s on 16 vCPUs (AMD EPYC).", "r²SCAN+rVV10 gating of the stack with frozen ions in our DFT code (65 atoms): 157 s on 16 vCPUs (AMD EPYC).", "r²SCAN+rVV10 gating of the stack with relaxed ions in our DFT code (65 atoms): 569 s on 16 vCPUs (AMD EPYC).", "r²SCAN+rVV10 dielectric response of the bulk crystal in our DFT code (10 atoms): 63 s on 16 vCPUs (AMD EPYC)."]}